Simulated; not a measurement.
{"formula": "SrLa2O4", "space_group": "Fd-3m", "property": "point defect", "of": {"defect": "O vacancy"}, "method": {"name": "r²SCAN supercell at one k-point, searched from several starting structures in PBEsol, corrected for its size, and set against HSE06's band edges", "program": "VASP 6.6.1, with our DFT code for the band edges and the permittivity, and pydefect 0.10.1 for the correction", "known_error": "Seven anion vacancies' levels were 0.6 eV from measured ones on average; formation energies were 0.5 eV off for Schottky and Frenkel pairs, nearly all in halides, and a like calculation of neutral oxygen vacancies was 0.8 eV off."}, "notes": ["Charges from +2 to 0 were calculated, in a supercell of 56 atoms whose images lie 10.3 Å apart. There, at one mean-value k-point, away from Γ, VASP relaxed six defect structures with PBEsol, and then, with r²SCAN, the best at each charge that the defect held. A relaxation stops, often at its first step in the second functional, once it is predicted to gain under 4 meV more in the first or 8 meV in the second, and that gain is counted. One that runs out of steps may have up to 50 meV left. The size correction (after Kumagai and Oba) uses a static permittivity of 16.8.", "The remaining notes are on the crystal's structure and ground state.", "The gap in r²SCAN is typically 20 to 30% too narrow, by our tests."], "caution": "Some of these results are doubtful; see the notes after them.", "structure": {"origin_choice": 2, "cell": {"a": 10.321}, "sites": [["Sr", "8a", 0.125, 0.125, 0.125], ["La", "16d", 0.5, 0.5, 0.5], ["O", "32e", 0.264, 0.264, 0.264]], "relaxed_in": "r²SCAN", "starting_structure": "a calculated one from the Materials Project"}, "values": {"host_band_gap_eV": 5.14, "stable_charges": [2, 1, 0], "further_charges_may_be_stable": true, "transition_levels": [{"charges": "+2/+1", "above_valence_band_eV": 2.81, "below_conduction_band_eV": 2.33}, {"charges": "+1/0", "above_valence_band_eV": 4.12, "below_conduction_band_eV": 1.02}], "formation_energy_with_fermi_level_at_valence_band_top_eV": {"+2": -6.34, "+1": -3.53, "0": 0.59}, "formation_energy_with_fermi_level_in_mid_gap_eV": -1.2, "growth_for_these_energies": {"favours_the_defect": "most", "chemical_potentials_from_elements_at_0_K_eV": {"O": -5.95}, "in_equilibrium_with": ["the phases into which the crystal would decompose, in its place", "elemental Sr", "solid SrO from the Materials Project"]}, "opposite_growth": {"chemical_potentials_from_elements_at_0_K_eV": {"O": -1.1}, "in_equilibrium_with": ["the phases into which the crystal would decompose, in its place", "O₂ gas at 1000 K and 1 bar"], "adds_to_formation_energy_eV": 4.85}, "unpaired_electrons": {"+2": 0, "+1": 1, "0": 0}, "capture_of_a_carrier": {"charge_before": 1, "captures": "hole", "zero_phonon_line_eV": 2.81, "relaxation_energy_eV": 0.77, "mean_phonon_energy_meV": 43, "huang_rhys_factor": 17.7, "classical_barrier_to_nonradiative_capture_eV": 1.35, "emission_peak_if_radiative_eV": 2.04, "emission_width_at_300_K_eV": 0.52}}, "ground_state": {"method": "r²SCAN", "program": "our DFT code", "energy_above_hull_meV_per_atom": 72, "magnetic_order": "none"}, "notes_on_the_results": {"notes": ["Aligned by the mean electrostatic potential, HSE06's valence-band top lies 0.67 eV below r²SCAN's, and its conduction-band bottom 0.19 eV above r²SCAN's, whose gap is 4.28 eV with the supercell's settings. Unless it is said below, a deep level stays put while those edges move, so its depth changes by that edge's shift.", "At a charge of +2, its 3 nearest La (at first 2.44 Å away) move about 0.2 Å outwards, and its nearest Sr (at first 2.48 Å away) moves about 0.8 Å outwards. At a charge of +1, with one unpaired electron and 68% of the atoms' spin on three La and one Sr, its 3 nearest La (at first 2.44 Å away) move about 0.15 Å outwards, and its nearest Sr (at first 2.48 Å away) moves about 0.25 Å outwards. At a charge of 0, its 3 nearest La (at first 2.44 Å away) move about 0.1 Å outwards, and its nearest Sr (at first 2.48 Å away) moves about 0.2 Å outwards.", "These energies put the crystal 72 meV per atom above its competing phases of other formulas, so it is taken as level with them, which narrows the chemical potentials' range or fixes them.", "At a charge of +1 the defect can capture a hole from the valence-band top, which frees 2.81 eV. The atoms then move, by 5.4 amu^½ Å in mass-weighted distance, and give 0.77 eV to phonons, so the emission peaks at 2.04 eV. Of that relaxation, 0.39 eV is the correction for the cell's size, mostly for the ions' polarisation beyond it. The motion and its forces are only those within the cell. By the forces that set off that motion, the phonons' mean energy is 43 meV, and so the Huang–Rhys factor is 18. That makes the band 0.43 eV wide at half its height in the cold, and 0.52 eV at 300 K. The two states' parabolas cross 1.3 eV up, which is the classical barrier to capture without light. Any error in HSE06's gap passes into these energies. Stiff modes rule the phonons' mean energy, so the Huang–Rhys factor is a lower bound. The hole is taken from its band's edge, though by this method it first traps itself in this crystal, by 0.55 eV, which would lower the zero-phonon line by as much. In our tests in GaN, this method's emission peaks were 0.15 to 0.9 eV too low.", "Much of the conduction-band bottom lies on La, whose 4f levels r²SCAN misplaces, so the defect's levels are less sure than usual. No run was made at a negative charge, since the search stops where PBEsol shows no level of the defect's own for more electrons, so such a state isn't ruled out.", "O₂ is taken as no richer than at 1000 K and 1 bar, and all else is at 0 K. With the Fermi level less than 3.53 eV above the valence-band top its energy is below zero, so it would form until it had pushed the Fermi level back. No growth is in equilibrium with so unstable a crystal. Its own atoms' chemical potentials are on average 0.07 eV higher than those that are used, and one element's may be many times that, which would shift the formation energies, but not the levels.", "HSE06 often makes so wide a gap too narrow, by a few tenths of an eV or, in the widest, by over 2 eV, so levels may lie further from one edge or both than is given, and one just inside the true gap may be missed. The edges' error also passes into the formation energies of charged states, and of those with a shallow or localised carrier.", "The remaining notes are on the crystal's structure and ground state.", "Another structure of this formula, one from the Materials Project in space group Pnma, lies 30 meV per atom below the crystal."]}, "run_times": {"this_property": ["Our DFT code, r²SCAN single point (14 atoms, 4×4×4 k-mesh): 8 s on 4 vCPUs (AMD EPYC).", "Our DFT code, HSE06 single point with band energies (14 atoms, 3×3×3 k-mesh, bands at 2 k-points): 36 s on 16 vCPUs (AMD EPYC).", "Our DFT code, r²SCAN single point with band energies (14 atoms, 4×4×4 k-mesh, bands at 4 k-points): 10 s on 4 vCPUs (AMD EPYC).", "Our DFT code, r²SCAN DFPT Γ-point phonons, permittivity and Born charges with their ground state (14 atoms, 4×4×4 k-mesh, further k-points of its own for the field's response): 31 s on 16 vCPUs (AMD EPYC).", "pydefect, finite-size charge corrections, 8 runs: 2 s each on 4 vCPUs (Intel Xeon), summing to 16 s.", "Its runs, timed or not, include those on the perfect crystal, and any on an element, but not those behind its hull of competing phases."]}}